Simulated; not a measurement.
{"property": "binding energies and charge levels of a defect pair", "host": "β-Ga₂O₃", "formula": "Ga2O3", "space_group": "C2/m", "defect": "S on a site of O next to an interstitial Ga", "symbol": "S_O–Ga_i", "method": "The defects' values and the gaps are calculated by DFT, and not measured. The main ones are the hybrid HSE06's, with PBE0's and r²SCAN's beside them where those were obtained. The program is the DFT code, a plane-wave PAW code, at 420 eV, with one mean-value k-point in each supercell. In every functional the cell is held at r²SCAN's lattice, and the host's sites and the distances between them are r²SCAN's. At each charge r²SCAN relaxed many starts in the small cell (sites, bonds made or broken, spins and random moves), and the best of those in the main cell. HSE06 then relaxed the best few at the charges that might be stable, with further starts where a carrier might settle on one atom. PBE0, whose gap is wider, relaxed HSE06's lowest states again. Charged cells have Kumagai and Oba's correction (Phys. Rev. B 89, 195205), by our own code, with the static permittivity. Band edges are the perfect crystal's in the same functional, a hybrid's from a coarse mesh plus r²SCAN's change to a fine one, and they aren't shifted to the measured gap. As a check of the size, r²SCAN's lowest structures were relaxed again in the large cell. There is no spin–orbit coupling, dispersion term or vibrational energy. Each run's spin is collinear and fixed. Open shells with no net spin were tried only on dangling bonds in a covalent crystal, or where some moments had turned over by themselves. Holes on separate anions were mostly tried only with parallel spins, so their net spin is undecided.", "known_error": "Against 60 measured levels of pairs, most of them in Si and none a deep one in an oxide, this method's HSE06 missed by 0.09 eV on average and by at most 0.42, so close levels or spins may be in the wrong order, and 14 of the 60 came out metastable or at or beyond a band's edge. Against 18 measured binding energies HSE06 missed by 0.21 eV on average and by at most 0.74, nearly always binding too strongly. Other functionals' values weren't checked against measurements. Levels in wide-gap oxides and nitrides are probably less sure, since they move with the share of exact exchange. The large cell moved about 95% of r²SCAN's levels and bindings by 0.09 eV or less, though it tends to move a layered host's further. Searching 61 defects again, with three times the random moves, found a lower state in HSE06 for 5 of them, by 0.2 to 0.5 eV, and at 7 of 183 stable charges.", "definitions": "The two parts are nearest neighbours of their kinds of site, and an interstitial lies beside its partner or on an atom beside it. A binding energy is the separate parts' energy less the pair's, so it's positive where they attract. At a fixed charge the parts share it in the cheapest way that their counted states allow, which may leave a hole (h⁺) or an electron (e⁻) to the crystal. At a given Fermi level each has its own stable charge, and electrons come and go at that level. A neutral defect is the lowest of its neutral state and its charged ones with their carriers given to the crystal, at the band's edge or self-trapped. Each charge has the lowest sites, shape and spin that were found for it, so a level may join states on unlike sites. Levels are thermodynamic. Stable charges, structures and unlabelled values are HSE06's. A level at or just beyond an edge is of a localised state, and may lie inside the real gap, above all where HSE06's is too narrow. Another functional's values are for the same charges, from its own valence band, and may lie outside its own gap. They're left out where no such state was obtained in it, or its lowest isn't counted. A state isn't counted if a carrier has over 30% of its weight spread on the far half of the atoms, so shallow, hydrogen-like levels are missing, and such a donor or acceptor shows as charged across the gap. Nor is one in which the host breaks down at an extreme charge, by joining its anions with more holes than the parts bring or by further atoms leaving their sites, though most that have a milder charge's shape do count, as do most pairs with v_O at +2. Such states weren't searched in full. A state's energy is its cell's less the perfect cell's, with its electrons exchanged at the valence band's top and no reservoir for its atoms. Its nearest atoms are in Å from its middle. An atom's moment is the spin in its share of the cell, which can be a neighbour's dangling bond's. A small v is a vacancy.", "notes_with_values_in_HSE06_unless_they_name_another_method": ["Some of these results are doubtful; see the notes after them."], "band_gap_eV": {"HSE06": 4.18, "PBE0": 4.9, "r2SCAN": 3.03}, "binding_energies": {"at_fixed_charge": [{"reaction": "S_O(+4) + Ga_i(+3) → S_O–Ga_i(+7)", "binding_eV": {"HSE06": -2.48, "PBE0": -2.48, "r2SCAN": -2.47, "r2SCAN_in_the_large_cell": -2.54}}, {"reaction": "S_O(+2) + Ga_i(+3) → S_O–Ga_i(+5)", "binding_eV": {"HSE06": -0.93, "PBE0": -0.94, "r2SCAN": -0.93, "r2SCAN_in_the_large_cell": -1.09}}, {"reaction": "S_O(0) + Ga_i(+3) → S_O–Ga_i(+3)", "binding_eV": {"HSE06": 0.36, "PBE0": 0.35, "r2SCAN": 0.36, "r2SCAN_in_the_large_cell": 0.29}}, {"reaction": "S_O(0) + Ga_i(+1) → S_O–Ga_i(+1)", "binding_eV": {"HSE06": 0.23, "PBE0": 0.23, "r2SCAN": 0.2, "r2SCAN_in_the_large_cell": 0.24}}], "by_fermi_level_in_HSE06": [{"fermi_level": "the host's own trapped hole's", "reaction": "S_O(+4) + Ga_i(+3) → S_O–Ga_i(+7)", "doubt": "Undecided, since in HSE06 it would move by -1.7 eV with the rearranged states that aren't counted.", "binding_eV": {"HSE06": -2.48}}, {"fermi_level": "mid-gap", "reaction": "S_O(0) + Ga_i(+3) → S_O–Ga_i(+3)", "binding_eV": {"HSE06": 0.36}}, {"fermi_level": "the conduction band's bottom", "reaction": "S_O(0) + Ga_i(+1) → S_O–Ga_i(+1)", "binding_eV": {"HSE06": 0.23}}], "between_neutral_defects_in_HSE06": {"binding_eV": {"HSE06": 0.23}, "with_their_carriers_in_the_crystal": ["S_O–Ga_i(+1)", "Ga_i(+1)"]}}, "stable_charges_in_HSE06": [7, 5, 3, 1], "charge_transition_levels": [{"transition": "(+7/+5)", "above_valence_band_eV": {"HSE06": 0.41, "PBE0": 0.8, "r2SCAN": -0.52, "r2SCAN_in_the_large_cell": -0.47}, "below_conduction_band_in_HSE06_eV": 3.77}, {"transition": "(+5/+3)", "above_valence_band_eV": {"HSE06": 0.91, "PBE0": 1.29, "r2SCAN": -0.01, "r2SCAN_in_the_large_cell": -0.05}, "below_conduction_band_in_HSE06_eV": 3.28}, {"transition": "(+3/+1)", "above_valence_band_eV": {"HSE06": 3.63, "PBE0": 4.02, "r2SCAN": 2.72, "r2SCAN_in_the_large_cell": 2.68}, "below_conduction_band_in_HSE06_eV": 0.56}], "levels_of_metastable_charges_between": [{"transition": "(+7/+6)", "above_valence_band_eV": {"HSE06": 1.38, "r2SCAN": 0.21}, "below_conduction_band_in_HSE06_eV": 2.81}, {"transition": "(+5/+4)", "above_valence_band_eV": {"HSE06": 1.56, "r2SCAN": 0.44}, "below_conduction_band_in_HSE06_eV": 2.62}, {"transition": "(+4/+3)", "above_valence_band_eV": {"HSE06": 0.25, "r2SCAN": -0.46}, "below_conduction_band_in_HSE06_eV": 3.93}, {"transition": "(+3/+2)", "above_valence_band_eV": {"HSE06": 3.89, "r2SCAN": 2.94}, "below_conduction_band_in_HSE06_eV": 0.29}, {"transition": "(+2/+1)", "above_valence_band_eV": {"HSE06": 3.36, "r2SCAN": 2.5}, "below_conduction_band_in_HSE06_eV": 0.82}], "levels_at_or_just_beyond_an_edge_in_HSE06": [{"transition": "(+1/-1)", "above_valence_band_eV": {"HSE06": 4.5, "r2SCAN": 3.62}, "below_conduction_band_in_HSE06_eV": -0.31}], "parts_alone": {"S_O": {"stable_charges_in_HSE06": [4, 2, 0], "charge_transition_levels": [{"transition": "(+4/+2)", "above_valence_band_eV": {"HSE06": 1.18, "PBE0": 1.57, "r2SCAN": 0.25, "r2SCAN_in_the_large_cell": 0.26}, "below_conduction_band_in_HSE06_eV": 3.0}, {"transition": "(+2/0)", "above_valence_band_eV": {"HSE06": 1.55, "PBE0": 1.94, "r2SCAN": 0.64, "r2SCAN_in_the_large_cell": 0.64}, "below_conduction_band_in_HSE06_eV": 2.63}], "levels_of_metastable_charges_between": [{"transition": "(+4/+3)", "above_valence_band_eV": {"HSE06": 1.83, "r2SCAN": 0.7}, "below_conduction_band_in_HSE06_eV": 2.35}, {"transition": "(+3/+2)", "above_valence_band_eV": {"HSE06": 0.53, "r2SCAN": -0.2}, "below_conduction_band_in_HSE06_eV": 3.65}, {"transition": "(+2/+1)", "above_valence_band_eV": {"HSE06": 2.06, "PBE0": 2.45, "r2SCAN": 0.9, "r2SCAN_in_the_large_cell": 0.9}, "below_conduction_band_in_HSE06_eV": 2.13}, {"transition": "(+1/0)", "above_valence_band_eV": {"HSE06": 1.05, "PBE0": 1.43, "r2SCAN": 0.38, "r2SCAN_in_the_large_cell": 0.38}, "below_conduction_band_in_HSE06_eV": 3.14}]}, "Ga_i": {"stable_charges_in_HSE06": [3, 1], "charge_transition_levels": [{"transition": "(+3/+1)", "above_valence_band_eV": {"HSE06": 3.57, "PBE0": 3.96, "r2SCAN": 2.64, "r2SCAN_in_the_large_cell": 2.65}, "below_conduction_band_in_HSE06_eV": 0.62}], "levels_of_metastable_charges_between": [{"transition": "(+3/+2)", "above_valence_band_eV": {"HSE06": 3.62, "PBE0": 4.02, "r2SCAN": 2.65, "r2SCAN_in_the_large_cell": 2.66}, "below_conduction_band_in_HSE06_eV": 0.56}, {"transition": "(+2/+1)", "above_valence_band_eV": {"HSE06": 3.51, "PBE0": 3.9, "r2SCAN": 2.63, "r2SCAN_in_the_large_cell": 2.64}, "below_conduction_band_in_HSE06_eV": 0.67}]}}, "states": [{"method": "HSE06", "charge": 7, "stable_for_fermi_levels_eV": [0.0, 0.41], "net_spin_μB": 0, "structure": "One Ga lies between the sites, with 6 O at 1.82 to 2.34 Å and 1 Ga at 2.52 Å. One S lies between the sites, with 2 O at 1.58 Å and 2 Ga at 2.38 to 2.48 Å. One Ga lies between the sites, with 4 O at 1.75 to 1.90 Å and 1 Ga at 2.61 Å. A 4-fold site of Ga is empty, 1.42 Å from the Ga, 4.34 Å from the S and 1.58 Å from the Ga. A 3-fold site of O is empty, 4.46 Å from the Ga, 1.25 Å from the S and 3.44 Å from the Ga. The two empty sites are 3.55 Å apart. Of the host's other atoms, these have drawn apart: O–Ga from 1.94 to 2.80 Å and O–Ga from 1.94 to 2.88 Å.", "energy_eV": {"HSE06": -4127.254}, "of_which_Kumagai_Oba_correction_eV": 7.639, "nearest_atoms": ["Ga -1.17 -1.45 -1.68", "S 0.56 2.63 0.77", "Ga 1.04 -1.40 0.06", "O 0.15 4.15 0.89", "O 2.10 2.73 0.42", "O 0.72 -1.42 -1.77", "O -0.04 -1.41 1.44", "O -1.54 -2.93 -0.70", "O -1.50 0.11 -0.73", "O 2.38 -2.74 0.08", "O 2.34 -0.01 0.07", "O -3.05 -1.38 -2.44", "O -0.95 -2.79 -3.43", "Ga -0.42 -0.05 2.74", "Ga -0.51 3.17 2.95", "O -0.94 0.04 -3.48", "Ga -0.64 1.65 -1.03", "Ga -2.08 -1.38 -4.04", "Ga 3.22 -1.47 -1.37", "O 1.49 0.27 3.04", "O -0.55 1.57 3.90", "O 1.51 3.21 3.20"], "next_state_found": {"method": "HSE06", "higher_by_eV": {"HSE06": 0.09}, "net_spin_μB": 0, "structure": "One Ga lies between the sites, with 4 O at 1.77 to 1.96 Å. One S lies between the sites, with 2 O at 1.57 Å and 2 Ga at 2.40 to 2.44 Å. One Ga lies between the sites, with 4 O at 1.80 to 1.91 Å and 1 Ga at 2.56 Å. A 3-fold site of O is empty, 5.84 Å from the Ga, 1.38 Å from the S and 3.66 Å from the Ga. A 6-fold site of Ga is empty, 1.30 Å from the Ga, 5.11 Å from the S and 1.61 Å from the Ga. The two empty sites are 4.75 Å apart. Of the host's other atoms, these have drawn apart: O–Ga from 1.94 to 2.72 Å and Ga–O from 1.94 to 2.74 Å."}}, {"method": "HSE06", "charge": 6, "stable_for_fermi_levels_eV": null, "net_spin_μB": 1, "structure": "One Ga lies between the sites, with 5 O at 1.81 to 2.24 Å and 1 Ga at 2.54 Å. One Ga lies between the sites, with 4 O at 1.75 to 1.89 Å and 1 Ga at 2.60 Å. One S lies 0.81 Å from a 3-fold site of O, with 1 O at 1.57 Å and 2 Ga at 2.33 to 2.52 Å. A 4-fold site of Ga is empty, 1.37 Å from the Ga, 1.65 Å from the Ga and 5.43 Å from the S. Of the host's other atoms, these have drawn apart: O–Ga from 1.94 to 2.88 Å. Its largest moments, in μB, are 0.57 on S and 0.17 on O.", "energy_eV": {"HSE06": -4125.879}, "of_which_Kumagai_Oba_correction_eV": 5.809}, {"method": "HSE06", "charge": 5, "stable_for_fermi_levels_eV": [0.41, 0.91], "net_spin_μB": 0, "structure": "One Ga lies between the sites, with 4 O at 1.74 to 1.90 Å and 1 Ga at 2.60 Å. One Ga lies between the sites, with 6 O at 1.83 to 2.29 Å and 1 Ga at 2.55 Å. One S lies 0.69 Å from a 3-fold site of O, with 1 O at 1.67 Å and 3 Ga at 2.27 to 2.72 Å. A 4-fold site of Ga is empty, 1.63 Å from the Ga, 1.40 Å from the Ga and 5.88 Å from the S. Of the host's other atoms, these have drawn apart: O–Ga from 1.94 to 2.97 Å.", "energy_eV": {"HSE06": -4126.434}, "of_which_Kumagai_Oba_correction_eV": 4.112, "nearest_atoms": ["Ga 2.26 -0.45 1.76", "Ga 0.01 -0.43 0.01", "S -2.99 1.32 -2.99", "O -1.58 2.07 -3.44", "O 1.90 -0.45 -0.06", "O 1.10 -0.45 3.06", "O -0.36 -1.96 0.95", "O -0.38 1.10 0.94", "O 3.58 -1.81 1.79", "O 3.59 0.91 1.76", "O -1.89 -0.48 -0.79", "O 0.26 0.90 -1.69", "Ga -4.18 1.14 -4.91", "O 0.25 -1.86 -1.76", "Ga -3.92 2.76 -1.35", "Ga -0.86 -0.49 -2.39", "Ga 4.43 -0.43 0.33"], "next_state_found": {"method": "HSE06", "higher_by_eV": {"HSE06": 0.46}, "net_spin_μB": 0, "structure": "One S lies 0.69 Å from a 3-fold site of O, with 1 O at 1.68 Å and 2 Ga at 2.24 to 2.40 Å. One Ga lies between the sites, with 4 O at 1.75 to 1.90 Å and 1 Ga at 2.61 Å. One Ga lies between the sites, with 6 O at 1.82 to 2.35 Å and 1 Ga at 2.52 Å. A 4-fold site of Ga is empty, 3.67 Å from the S, 1.61 Å from the Ga and 1.43 Å from the Ga. Of the host's other atoms, these have drawn apart: O–Ga from 1.94 to 2.95 Å."}}, {"method": "HSE06", "charge": 4, "stable_for_fermi_levels_eV": null, "net_spin_μB": 1, "structure": "One Ga lies between the sites, with 4 O at 1.75 to 1.89 Å and 1 Ga at 2.60 Å. One Ga lies between the sites, with 6 O at 1.83 to 2.24 Å and 1 Ga at 2.55 Å. One S lies 0.54 Å from a 3-fold site of O, with 5 Ga at 2.24 to 2.90 Å and 3 O at 2.46 to 2.83 Å. A 4-fold site of Ga is empty, 1.63 Å from the Ga, 1.41 Å from the Ga and 5.82 Å from the S. Its largest moments, in μB, are 0.48 on S and 0.35 on O.", "energy_eV": {"HSE06": -4124.873}, "of_which_Kumagai_Oba_correction_eV": 2.864}, {"method": "HSE06", "charge": 3, "stable_for_fermi_levels_eV": [0.91, 3.63], "net_spin_μB": 0, "structure": "One Ga lies between the sites, with 4 O at 1.75 to 1.90 Å and 1 Ga at 2.60 Å. One Ga lies between the sites, with 6 O at 1.83 to 2.28 Å and 1 Ga at 2.56 Å. One S lies 0.43 Å from a 3-fold site of O, with 4 Ga at 2.22 to 2.61 Å and 5 O at 2.85 to 2.87 Å. A 4-fold site of Ga is empty, 1.62 Å from the Ga, 1.41 Å from the Ga and 5.72 Å from the S.", "energy_eV": {"HSE06": -4124.623}, "of_which_Kumagai_Oba_correction_eV": 1.793, "nearest_atoms": ["Ga 2.29 -0.36 1.70", "Ga 0.04 -0.39 -0.05", "S -3.09 1.10 -2.81", "O 1.93 -0.36 -0.12", "O 1.16 -0.36 3.03", "O -0.32 -1.90 0.93", "O -0.33 1.14 0.91", "O 3.62 0.99 1.71", "O 3.62 -1.72 1.72", "O -1.81 -0.42 -0.74", "O 0.26 -1.72 -1.81", "Ga -4.07 1.16 -4.80", "O 0.25 1.06 -1.80", "Ga -4.02 -0.47 -1.43", "Ga -3.87 2.78 -1.42", "Ga -0.93 -0.30 -2.42", "Ga 4.47 -0.36 0.27"], "next_state_found": {"method": "HSE06", "higher_by_eV": {"HSE06": 0.41}, "net_spin_μB": 0, "structure": "One Ga lies between the sites, with 6 O at 1.82 to 2.31 Å and 1 Ga at 2.52 Å. One S lies on a 3-fold site of O, with 4 Ga at 2.24 to 2.36 Å and 1 O at 2.85 Å. One Ga lies between the sites, with 3 O at 1.76 to 1.87 Å and 1 S at 2.24 Å. A 4-fold site of Ga is empty, 1.43 Å from the Ga, 3.17 Å from the S and 1.56 Å from the Ga. Of the host's other atoms, these have drawn apart: Ga–O from 2.01 to 2.62 Å."}}, {"method": "HSE06", "charge": 2, "stable_for_fermi_levels_eV": null, "net_spin_μB": 1, "structure": "One Ga lies between the sites, with 4 O at 1.82 to 2.00 Å and 1 Ga at 2.40 Å. One Ga lies between the sites, with 3 O at 1.87 to 1.93 Å, 1 S at 2.26 Å and 1 Ga at 2.40 Å. One S lies on a 3-fold site of O, with 4 Ga at 2.26 to 2.31 Å and 1 O at 2.85 Å. A 6-fold site of Ga is empty, 1.24 Å from the Ga, 1.16 Å from the Ga and 3.42 Å from the S. Its largest moments, in μB, are 0.25 on Ga and 0.23 on Ga.", "energy_eV": {"HSE06": -4120.73}, "of_which_Kumagai_Oba_correction_eV": 0.954}, {"method": "HSE06", "charge": 1, "stable_for_fermi_levels_eV": [3.63, 4.18], "net_spin_μB": 0, "structure": "One Ga lies between the sites, with 4 O at 1.85 to 2.08 Å and 1 Ga at 2.23 Å. One Ga lies between the sites, with 3 O at 1.95 to 2.02 Å, 1 Ga at 2.23 Å and 1 S at 2.32 Å. One S lies on a 3-fold site of O, with 4 Ga at 2.25 to 2.32 Å and 3 O at 2.85 to 2.90 Å. A 6-fold site of Ga is empty, 1.16 Å from the Ga, 1.07 Å from the Ga and 3.39 Å from the S.", "energy_eV": {"HSE06": -4117.366}, "of_which_Kumagai_Oba_correction_eV": 0.33, "nearest_atoms": ["Ga -1.50 0.00 1.29", "Ga 0.17 0.00 -0.18", "S 1.96 0.01 -1.65", "O -2.95 0.00 0.13", "O -0.13 -1.82 -0.81", "O -0.14 1.82 -0.82", "O -0.85 -1.70 2.12", "O -0.85 1.70 2.11", "O 1.47 0.00 1.36", "O -2.90 0.00 2.83", "Ga 3.01 0.01 0.34", "Ga 2.53 1.68 -3.13", "Ga 2.53 -1.67 -3.12"], "next_state_found": {"method": "HSE06", "higher_by_eV": {"HSE06": 0.17}, "net_spin_μB": 0, "structure": "One S lies 0.44 Å from a 3-fold site of O, with 3 Ga at 2.21 to 2.34 Å and 1 O at 2.84 Å. One Ga lies between the sites, with 3 O at 1.84 to 2.05 Å and 2 Ga at 2.27 to 2.57 Å. Those two atoms are 2.88 Å apart. Of the host's other atoms, these have drawn apart: Ga–O from 1.83 to 2.78 Å."}}, {"method": "HSE06", "charge": 0, "stable_for_fermi_levels_eV": null, "net_spin_μB": 1, "structure": "One Ga lies between the sites, with 3 O at 1.86 to 2.30 Å and 2 Ga at 2.26 to 2.54 Å. One S lies 0.39 Å from a 3-fold site of O, with 4 Ga at 2.19 to 2.83 Å and 1 O at 2.81 Å. Those two atoms are 2.83 Å apart. Of the host's other atoms, these have drawn apart: Ga–O from 1.83 to 2.69 Å. Its largest moments, in μB, are 0.30 on Ga and 0.12 on Ga.", "energy_eV": {"HSE06": -4112.412}, "of_which_Kumagai_Oba_correction_eV": 0}, {"method": "HSE06", "charge": -1, "stable_for_fermi_levels_eV": null, "net_spin_μB": 0, "structure": "One Ga lies between the sites, with 3 O at 1.89 to 2.38 Å and 3 Ga at 2.26 to 2.60 Å. One S lies 0.41 Å from a 3-fold site of O, with 3 Ga at 2.19 to 2.39 Å and 1 O at 2.84 Å. Those two atoms are 2.84 Å apart. Of the host's other atoms, these have drawn apart: O–Ga from 1.83 to 2.63 Å.", "energy_eV": {"HSE06": -4108.373}, "of_which_Kumagai_Oba_correction_eV": -0.053}], "search": {"charges_tried": [-1, 0, 1, 2, 3, 4, 5, 6, 7, 8], "r2SCAN_relaxations_in_the_small_cell": 626, "r2SCAN_relaxations_in_the_main_cell": 80, "HSE06_relaxations": 37}, "host_crystal": {"lattice": "relaxed in r²SCAN", "primitive_cell_Å": ["0.0000 3.0389 0.0000", "-1.3883 0.0000 5.6397", "6.1273 -1.5195 0.0024"], "atoms_Å": ["Ga 0.7000 0.0000 1.6630", "Ga 4.0390 1.5195 3.9792", "Ga 3.9246 0.0000 1.0480", "Ga 0.8144 1.5195 4.5941", "O 1.1667 0.0000 3.4363", "O 3.5723 1.5195 2.2059", "O 2.0360 0.0000 0.3591", "O 2.7030 1.5195 5.2830", "O 5.0319 0.0000 4.2674", "O -0.2929 1.5195 1.3748"], "static_permittivity_in_r2SCAN_xx_yy_zz": [10.2, 10.4, 12.2], "supercells": {"small": {"atoms": 80, "nearest_image_Å": 9.5}, "main": {"atoms": 170, "nearest_image_Å": 12.6, "matrix": [[-2, -2, -1], [-4, 1, 0], [1, -1, -2]], "k_point": [0.23, -0.188, -0.083]}, "large": {"atoms": 340, "nearest_image_Å": 16.3}}}, "notes_on_the_results": {"notes_with_values_in_HSE06_unless_they_name_another_method": ["S_O–Ga_i(+7) has a charge correction of 7.6 eV, so its energy is less sure.", "S_O–Ga_i(+7) fits a point charge poorly, so its correction may be off by 0.6 eV, by a rough estimate.", "S_O–Ga_i(+5) has a charge correction of 4.1 eV, so its energy is less sure.", "S_O–Ga_i(+5) fits a point charge poorly, so its correction may be off by 0.4 eV, by a rough estimate.", "S_O–Ga_i(+3) fits a point charge poorly, so its correction may be off by 0.2 eV, by a rough estimate.", "S_O–Ga_i(+8) has a state in which atoms of the host have joined or left their sites, which isn't counted, whether the host or a guest holds the further holes. It would lie under the less positive charges for a Fermi level below 0.56 eV.", "S_O(+4) has a charge correction of 2.5 eV, so its energy is less sure.", "S_O(+4) has a state in which atoms of the host have joined or left their sites, which isn't counted, whether the host or a guest holds the further holes. It would lie under the less positive charges for a Fermi level below 1.31 eV. The state that is given lies 0.26 eV above it.", "S_O(+5) has a state in which atoms of the host have joined or left their sites, which isn't counted, whether the host or a guest holds the further holes. It would lie under the less positive charges for a Fermi level below 1.03 eV.", "S_O(+6) has a state in which atoms of the host have joined or left their sites, which isn't counted, whether the host or a guest holds the further holes. It would lie under the less positive charges for a Fermi level below 1.29 eV.", "In HSE06 the host traps a hole by itself, 0.24 eV from the band's edge, so a further one that a defect holds no more than 0.05 eV deeper isn't counted."]}, "run_times": ["search of many r²SCAN relaxations, four at a time, in the small cell, 14 runs (80 to 81 atoms): 775 to 2,066 s each on 16 vCPUs (AMD EPYC, Intel Xeon).", "r²SCAN relaxation, in the main cell, 81 runs: 52 to 435 s each on 8 vCPUs (AMD EPYC).", "HSE06 band edges, in the primitive cell (10 atoms): 16 s on 32 vCPUs (AMD EPYC).", "r²SCAN band edges, in the primitive cell, 2 runs (10 atoms): 4 to 44 s each on 32 vCPUs (AMD EPYC).", "HSE06 relaxation, in the main cell, 38 runs: 7 to 20 s each on one H100.", "r²SCAN relaxation, in the large cell: 58 s on 32 vCPUs (AMD EPYC).", "r²SCAN relaxation, in the large cell, 4 runs: 6 to 8 s each on one H100.", "PBE0 relaxation, in the main cell, 5 runs: 6 to 7 s each on one H100.", "PBE0 band edges, in the primitive cell (10 atoms): 13 s on 32 vCPUs (AMD EPYC)."]}